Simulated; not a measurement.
{"formula": "YAsO4", "space_group": "P2_1/c", "property": "spin–orbit splittings at the band edges", "method": {"name": "r²SCAN with spin–orbit coupling", "program": "dft", "known_error": "In our tests on 11 semiconductors with no atom heavier than tellurium, r²SCAN's split-off energies were typically 5% under the measured ones (in Carrier and Wei, arXiv:cond-mat/0403409), while its gaps are usually too narrow, and its spin splittings have had only one test against measurement (Sakano et al., arXiv:1205.3005)."}, "notes": ["The bands, and so the gap, were made self-consistent with spin–orbit coupling, with no atom moved.", "The crystal has an inversion, which with time reversal keeps every level twofold, so no band's spins are split.", "Coordinates of k are in the reciprocal axes of the conventional cell.", "The remaining notes are on the crystal's structure and ground state.", "The gap in r²SCAN is typically 20 to 30% too narrow, by our tests."], "caution": "The crystal's structure or ground state is in some doubt; see the notes after the results.", "structure": {"cell": {"a": 6.625, "b": 6.94, "c": 8.077, "beta": 126.98}, "sites": [["Y", "4e", 0.1926, 0.1451, 0.2779], ["As", "4e", 0.3113, 0.6592, 0.199], ["O", "4e", 0.1138, 0.6501, 0.6017], ["O", "4e", 0.1611, 0.0067, 0.7416], ["O", "4e", 0.3561, 0.602, 0.0197], ["O", "4e", 0.3848, 0.2107, 0.1072]], "relaxed_in": "r²SCAN", "starting_structure": "a guess, made by putting other elements into another crystal's structure, and relaxing or resizing it with learned potentials"}, "values": {"r²SCAN_gap_without_the_coupling_eV": 4.92, "r²SCAN_gap_with_the_coupling_eV": 4.92, "valence_top_at": "near k = (0.33, 0, 0.25)", "conduction_bottom_at": "Γ", "valence_spin_splitting_meV": 0, "valence_spin_splitting_coefficient_α_eV_Å": 0, "conduction_spin_splitting_meV": 0, "conduction_spin_splitting_coefficient_α_eV_Å": 0}, "ground_state": {"method": "r²SCAN", "program": "dft", "energy_above_hull_meV_per_atom": 54, "magnetic_order": "none"}, "notes_on_the_results": {"notes": ["Without the coupling, neither edge is a threefold level that lies clear of the other bands, so no split-off energy is given.", "The remaining notes are on the crystal's structure and ground state.", "The crystal lies 54 meV per atom above another structure of this formula, one from the Materials Project in space group I4_1/amd."]}, "run_times": {"this_property": ["r²SCAN+SOC single point with band energies (24 atoms, 36 k-points, with a search for the band edges over many further k-points): 21 s on 16 vCPUs (AMD EPYC)."]}}